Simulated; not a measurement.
{"molecule": "Co(NH2)", "what": "The cross section and rate for the ionisation of amidocobalt by electrons, with its polarisability, in the gas", "formula": "H2CoN", "ligands": {"NH2": "amido"}, "about": "Each species is calculated as one molecule in vacuum, in its lowest form found. Molecules are chosen to fill series, and some have never been made.", "series": ["The ions of M(NH2), in the gas", "The ions of CoX, in the gas", "The ions of CoFₙ(NH2), in the gas", "The ions of CoClₙ(NH2), in the gas"], "method": {"structure": "The lowest form found of the neutral, a triplet, from starts that the learned potential OrbMol-v2 proposed. It was relaxed in ωB97X-D3(BJ), in PySCF.", "cross_section": "The binary-encounter-Bethe (BEB) model of Kim and Rudd (Phys. Rev. A 50, 3954), a formula with no fitted constant, on the binding and kinetic energies of Hartree–Fock orbitals from PySCF 2.15.1. Those are in def2-TZVP. The level with the largest share (56%) of the orbital that ωB97X-D3(BJ)'s ion lacks is moved to ωB97M-V's vertical ionisation energy, as is any that lies above that, and the others keep Hartree–Fock's energies, which are often too deep. The rates depend strongly on those levels, so they're rougher than the peak. It's the total over all the ions that a collision gives, but leaves out excitation followed by autoionisation. Orbitals of like energies are listed together. Atoms beyond Ne have that basis uncontracted, and SBKJC core potentials, after Huo and Kim (Chem. Phys. Lett. 319, 576). Ionisation from those cores is left out.", "on_G₀W₀'s_levels": "The same sum, on ωB97X-D3(BJ)'s orbitals in that basis, with their binding energies from PySCF's G₀W₀ (density-fitted, by analytic continuation), and with no level moved. Each estimates a band of the photoelectron spectrum, without spin–orbit coupling, though beyond about 20 eV a real band often breaks up into satellites. Levels that DFT puts deeper than 40 eV only keep DFT's energies, and are marked so. A level's make-up is Löwdin's, in the free atoms' orbitals. Each spin has levels of its own, which only roughly stand for the ion's multiplets.", "dipole_and_polarisability": "ωB97M-V without its VV10 term, in PySCF, with all electrons in x2c-TZVPPall and diffuse functions. The polarisability is the electronic part alone, from the dipole in small static fields."}, "checks_against_measurements": ["On 1 measured peak cross section of a transition metal's compound, BEB on Hartree–Fock's levels is off by 0.30 Å² (2.0%), but that is too few to judge. BEB on G₀W₀'s levels is off by 9.7%.", "The rates, and the cross sections away from the peak, aren't checked.", "On 23 measured first photoelectron bands of transition metals' compounds (mostly closed shells), G₀W₀ is off by a mean of 0.25 eV (2.6%) and at most 0.7 eV, which passes the limit of 5% that was set beforehand. Their deeper levels aren't checked.", "On 16 measured polarisabilities (of hydrides, halides, three metallocenes and OsO4), ωB97M-V is off by a mean of 0.31 Å³ (3.6%), which passes the limit of 6% that was set beforehand, as do its trends. It had no case like this one, so this counts as unchecked."], "doubts": ["Some of these results are doubtful; see the notes after them."], "vertical_ionisation_energy_eV": {"ωB97M-V": 7.49, "PBE0-D3(BJ)": 7.34, "r²SCAN-D4": 7.41, "B2GP-PLYP-D3(BJ)": 7.28, "CCSD(T)": 7.4}, "Hartree–Fock_orbitals_[binding_eV,kinetic_eV,electrons]": [[8.1, 67.0, 1], [8.7, 76.2, 1, "moved to the ionisation energy"], [9.4, 83.8, 1], [10.3, 106.6, 1], [11.5, 197.9, 1], [11.9, 192.0, 1], [12.7, 94.0, 1], [13.2, 195.8, 2], [13.7, 96.2, 1], [14.4, 185.9, 1], [15.2, 194.6, 1], [15.7, 39.6, 1], [16.0, 76.6, 1], [28.3, 50.1, 2], [75.5, 113.7, 3], [81.3, 114.7, 3], [119.0, 60.0, 1], [123.9, 60.4, 1], [421.1, 602.0, 2]], "BEB_cross_section_Å²": {"8 eV": 0.0342, "10 eV": 0.322, "12 eV": 0.712, "15 eV": 1.39, "20 eV": 2.6, "30 eV": 4.24, "50 eV": 5.79, "70 eV": 6.3, "100 eV": 6.43, "200 eV": 5.68, "500 eV": 3.75, "1000 eV": 2.4}, "its_peak": {"eV": 94, "Å²": 6.43}, "BEB_rate_coefficient_for_Maxwellian_electrons_m³_per_s": {"kT = 2 eV": {"value": 3.8e-16, "with_the_methods'_highest_and_lowest_ionisation_energies": [3.8e-16, 4.1e-16]}, "kT = 3 eV": {"value": 2.2e-15, "with_the_methods'_highest_and_lowest_ionisation_energies": [2.2e-15, 2.3e-15]}, "kT = 5 eV": {"value": 1.1e-14, "with_the_methods'_highest_and_lowest_ionisation_energies": [1.1e-14, 1.1e-14]}, "kT = 10 eV": {"value": 4.7e-14, "with_the_methods'_highest_and_lowest_ionisation_energies": [4.7e-14, 4.7e-14]}}, "on_G₀W₀'s_levels": {"G₀W₀_levels_[binding_eV,kinetic_eV,electrons,make-up]": [[7.1, 82.3, 1, "54% Co 4s, 37% Co 3d"], [8.4, 69.8, 1, "76% N 2p"], [8.5, 112.9, 1, "52% N 2p, 44% Co 3d"], [8.5, 200.1, 1, "97% Co 3d"], [9.1, 150.1, 1, "70% Co 3d, 29% N 2p"], [9.3, 130.6, 1, "49% Co 3d, 29% N 2p"], [10.1, 208.1, 1, "96% Co 3d"], [10.3, 210.0, 1, "98% Co 3d"], [11.1, 214.4, 1, "98% Co 3d"], [11.4, 189.9, 1, "88% Co 3d"], [12.3, 60.3, 1, "69% N 2p"], [12.9, 105.1, 1, "48% N 2p, 42% Co 3d"], [15.2, 37.7, 1, "63% N 2p, 32% H 1s"], [15.3, 42.3, 1, "61% N 2p, 31% H 1s"], [25.0, 51.2, 2, "63% N 2s, 30% H 1s"], [66.3, 113.4, 3, "100% Co 3p", "DFT's"], [69.7, 114.8, 3, "100% Co 3p", "DFT's"], [104.4, 59.8, 1, "99% Co 3s", "DFT's"], [107.6, 60.2, 1, "99% Co 3s", "DFT's"], [390.6, 601.5, 2, "100% N 1s", "DFT's"]], "BEB_cross_section_Å²": {"8 eV": 0.064, "10 eV": 0.437, "12 eV": 0.992, "15 eV": 1.9, "20 eV": 3.32, "30 eV": 5.19, "50 eV": 6.9, "70 eV": 7.44, "100 eV": 7.56, "200 eV": 6.66, "500 eV": 4.39, "1000 eV": 2.81}, "its_peak": {"eV": 92, "Å²": 7.58}, "BEB_rate_coefficient_for_Maxwellian_electrons_m³_per_s": {"kT = 2 eV": 5.3e-16, "kT = 3 eV": 2.9e-15, "kT = 5 eV": 1.4e-14, "kT = 10 eV": 5.8e-14}, "agreement": "Its first level, at 7.11 eV, is 5% below ωB97M-V's vertical ionisation energy. Its peak is 18% above that on Hartree–Fock's levels, and its rate at kT = 3 eV is 34% above theirs."}, "in_ωB97M-V": {"dipole_moment_D": 2.29, "mean_polarisability_Å³": 8.48}, "atoms_in_ωB97X-D3(BJ)_Å": "Co 0.000 0.000 0.000; N 0.195 -0.800 1.614; H -0.047 -0.241 2.424; H -0.241 -1.709 1.718", "notes_on_the_results": {"doubts": ["In ωB97M-V, Co(NH2) is a mixture of spins (⟨S²⟩ is 2.20, against 2.00 for a pure triplet), and no energy is corrected for that."]}, "run_times": ["ωB97X-D3(BJ) relaxations of a neutral species, with its vibrations, and its single points in four functionals and with spin–orbit coupling, and its ions at that structure, its Hartree–Fock orbitals and its dipole in small fields, in PySCF (4 atoms): 561 s on 4 vCPUs (AMD EPYC).", "ωB97X-D3(BJ) single points of a neutral and its cation, with the neutral's Hartree–Fock orbitals and G0W0 levels, in PySCF (4 atoms): 65 s on 4 vCPUs (Intel Xeon)."]}